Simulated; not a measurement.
{"formula": "YPo", "space_group": "Fm-3m", "property": "relaxed structure and formation energy", "method": {"name": "r²SCAN+rVV10", "program": "our DFT code", "known_error": "On compounds with a large volume per atom in our tests, it missed measured formation enthalpies by 0.06 eV per atom and volumes by 1.7% on average."}, "notes": ["One compound that might be among its lowest competing phases, Y₈Po₃ (structure by analogy, space group C2/m, with 44 atoms in its primitive cell), went uncalculated, so the energy above the hull may be too low.", "A learned potential took the relaxation's first steps, and DFT finished it. No distortion of lower symmetry was looked for, except any that an order of spins or orbitals brings, so the crystal may be unstable against one.", "The values with spin–orbit coupling rest on a further run, with no atom moved. All the others leave it out. In our tests on six compounds, our DFT code and VASP differed by 0.01 eV per atom on average in the coupling's effect on the formation energy.", "The hull is built from a list of measured and predicted phases of these elements, in the same method. Most of those were relaxed by a learned potential and then loosely by DFT, which in a few left the potential's cell as it was.", "In our tests the cohesive energies of 22 transition metals missed by 0.4 eV per atom on average, and a compound carries its elements' errors in proportion.", "Without spin–orbit coupling, which lowers free atoms of Tl, Pb, Bi and Po, the cohesive energy is too high.", "The density takes Po's mass number as 209.", "The states at the Fermi level are averaged over about 0.1 eV.", "A real form can lie above another if it is made at high pressure or temperature. DFT can also misrank two forms, as r²SCAN puts rutile above anatase, and hcp Co above bcc.", "Nearly all the compounds of Po from which the hull is built are copies of like elements' compounds, so a missing competing phase is likelier than usual.", "Polonium has no stable isotope, so this crystal is radioactive."], "caution": "Some of these results are doubtful; see the notes after them.", "structure": {"cell": {"a": 6.304}, "sites": [["Y", "4a", 0, 0, 0], ["Po", "4b", 0.5, 0.5, 0.5]], "relaxed_in": "r²SCAN+rVV10", "before_relaxation": {"source": "a measured one from the Crystallography Open Database", "space_group": "Fm-3m", "cell": {"a": 6.251}, "sites": [["Y", "4a", 0, 0, 0], ["Po", "4b", 0.5, 0.5, 0.5]]}}, "values": {"formation_energy_eV_per_atom": -1.138, "energy_above_hull_meV_per_atom": 79, "cohesive_energy_eV_per_atom": 4.53, "band_gap_eV": 0.0, "states_at_fermi_level_per_eV_per_atom": 0.67, "unenhanced_sommerfeld_coefficient_mJ_per_K2_per_mol_of_atoms": 1.58, "density_g_per_cm3": 7.9, "volume_Å3_per_atom": 31.32, "magnetic_order": "none", "formation_energy_with_spin_orbit_eV_per_atom": -1.02, "band_gap_with_spin_orbit_eV": 0.0, "states_at_fermi_level_with_spin_orbit_per_eV_per_atom": 0.67, "dimensions_of_bonding": 3, "is_polar": false, "nearest_neighbours_Å": {"Y–Po": 3.15}, "neighbours": {"Y": "6 Po at 3.15 Å [octahedron]", "Po": "6 Y at 3.15 Å [octahedron]"}, "lowest_mixture_of_other_formulas": [{"formula": "Y5Po6", "space_group": "C2/m", "share_of_atoms": 0.688, "formation_energy_eV_per_atom": -1.294, "structure_is_by_analogy": true}, {"formula": "Y3Po2", "space_group": "Pnma", "share_of_atoms": 0.312, "formation_energy_eV_per_atom": -0.971, "structure_is_by_analogy": true}], "energy_above_that_mixture_meV_per_atom": 55}, "measured": ["Measured at an unlisted temperature: a = 6.251 Å (Izvestiya Akademii Nauk SSSR, Neorganicheskie Materialy 11, 1230, 1975; COD 1530613). The relaxed volume is 2.6% larger.", "Measured: volume 30.53 Å³/atom (diffraction)."], "notes_on_the_results": {"notes": ["The formation energy is relative to hcp Y (ferromagnetic in r²SCAN+rVV10, unlike the real metal; the moments lower it by about 40 meV per atom) and simple cubic Po.", "The crystal lies 79 meV per atom above another structure of this formula, one built by analogy with a form of YTe, in space group P-6m2. That structure has a formation energy of −1.217 eV per atom and 31.5 Å³ per atom, and is listed with 2 atoms in its primitive cell. On its own mesh of k-points, that structure's gap is zero in r²SCAN+rVV10 (a full calculation may find another magnetic order, and a gap that differs by about 1 eV).", "The relaxed crystal is itself among the listed phases, and the Materials Project or the COD lists a sample in its space group.", "No lower state came from starting with parallel or opposed spins."]}, "run_times": {"relaxation_and_ground_state": ["Our DFT code, r²SCAN+rVV10 single point, 7 runs: from 3 s (2 atoms, 1,024 k-points, light settings) to 27 s (4 atoms, 512 k-points, spin-polarised, light settings) on 4 vCPUs (AMD EPYC), summing to 92 s.", "Our DFT code, r²SCAN+rVV10 relaxation, 2 runs (2 atoms): 19 s (11×11×11 k-mesh, 6 steps) and 21 s (15×15×15 k-mesh, 4 steps) on 4 vCPUs (AMD EPYC).", "Our DFT code, r²SCAN+rVV10 single point with band energies (2 atoms, 9×9×9 k-mesh, bands at 132 k-points): 8 s on 4 vCPUs (AMD EPYC).", "Our DFT code, r²SCAN+rVV10 single point with density of states (2 atoms, 13×13×13 k-mesh): 7 s on 4 vCPUs (AMD EPYC).", "Our DFT code, r²SCAN+rVV10+SOC single point with density of states (2 atoms, 13×13×13 k-mesh): 12 s on 16 vCPUs (AMD EPYC).", "Together these used 13 vCPU-minutes."]}}